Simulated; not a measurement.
{"formula": "Y2CoZnC", "space_group": "P4/mmm", "property": "magnetocrystalline anisotropy and orbital moments", "method": {"name": "r²SCAN with spin–orbit coupling, in the projected form, by second variation, summed by tetrahedra", "program": "dft", "known_error": "On 20 ferromagnetic metals in our tests, given their measured structures and orders, it had the measured easy direction for 16 and the anisotropy constant within a factor of two for 10, but another order can reverse its sign. r²SCAN has no unique form for spins that can tilt. On 60 random magnets with small cells, in the DFT code but with smearing, older PAW data and coarser k-meshes, the spin–orbit part in its multicollinear form, which we trust less, differed from the projected form's by a median of 21%, and had the other sign for 6. In the projected form, second variation came within 10% of self-consistent runs for 56 of the 58 of those that had both."}, "notes": ["In the calculated order, spins are opposed in all of the Co–Co pairs at 3.63 Å and in none at 4.99 Å. The real crystal's pattern can be another.", "The anisotropy is for 0 K, and includes the dipolar energy. We haven't tested the orbital moments against measurements.", "The remaining notes are on the crystal's structure and ground state.", "r²SCAN puts the magnetic metals Cr, Fe and Co too low in energy beside many of their compounds, so one that has been made can seem unstable, most of all where that element is among its competing phases.", "r²SCAN can give a metal moments that are too large, or that the real one lacks, and can choose the wrong order."], "structure": {"cell": {"a": 4.986, "c": 3.63}, "sites": [["Y", "2e", 0, 0.5, 0.5], ["Co", "1a", 0, 0, 0], ["Zn", "1c", 0.5, 0.5, 0], ["C", "1b", 0, 0, 0.5]], "relaxed_in": "r²SCAN", "starting_structure": "a calculated one from the Open Quantum Materials Database"}, "values": {"anisotropy_constant_MJ_per_m3": 0.26, "anisotropy_energy_meV_per_magnetic_atom": 0.15, "easy_axis": "c", "direction_is_clear_of_the_k_point_error": true, "orbital_moments_μB": {"spins along c": {"Co": 0.064}, "spins along a": {"Co": 0.046}}}, "ground_state": {"method": "r²SCAN", "program": "dft", "energy_above_hull_meV_per_atom": 3, "magnetic_order": "antiferromagnetic"}, "notes_on_the_results": {"notes": ["Spin–orbit coupling is added to the collinear state by second variation. In r²SCAN the spin moments within atomic spheres are Co ±1.15 μB.", "The easy axis is c. Spins at right angles to it, along a, cost 0.146 meV per magnetic atom more, so K = 0.260 MJ/m³, to within about 0.007 from the k-points and how they are summed.", "In meV per magnetic atom, the energy along a less that along c is made of +0.153 from spin–orbit coupling in second variation with smearing, +0.000 from removing the smearing and −0.007 from the dipolar fields between the atoms (without a sample's shape). Half the change in each element's spin–orbit energy is Y +0.036, Co +0.132, Zn −0.015, C −0.003. That splits what two elements cause together equally between them, and would add up to the first part if second order were exact.", "Orbital moments are means over a site's atoms, projected on orthogonalised (Löwdin) atomic orbitals, in second variation, and positive where parallel to the atom's spin.", "The dipolar part is summed over the spin density of the run without spin–orbit coupling. It leaves out each atom's field on itself, taking an atom to be all the points that lie nearest to it. With touching spheres as the atoms, it would be −0.009 meV per magnetic atom, in place of −0.007.", "In its projected form, r²SCAN sees the spin density only along the direction that is being tested, so a tilt of the spins away from that direction has no exchange field.", "The finest k-mesh has 1,728 points. The directions' energies are summed on it by tetrahedra, which have no smearing but converge more slowly with the k-mesh. The density, the spin and orbital moments and the elements' shares have a Gaussian smearing of 0.1 eV. The PAW data and the cutoff, of 561 eV, are the defaults of the DFT code."]}, "run_times": {"this_property": ["r²SCAN single point (10 atoms, 216 k-points, spin-polarised): 26 s on 4 vCPUs (Intel Xeon).", "NumPy and SciPy, dipolar sum over the spin density: 8 s on 4 vCPUs (Intel Xeon).", "r²SCAN single point with force-theorem magnetic anisotropy, continued from the converged state (10 atoms, 216 k-points, 1,728-point k-mesh for the non-self-consistent bands, spin-polarised): 3.9 min on 4 vCPUs (Intel Xeon).", "Together these used 18 vCPU-minutes."]}}